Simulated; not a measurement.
{"formula": "Au6ZnGe2", "space_group": "C2/m", "property": "orbital make-up of the electronic states", "method": {"name": "r²SCAN, with Löwdin's projections of the states", "program": "our DFT code", "known_error": "In our tests on 61 crystals, our DFT code and VASP agreed within 0.05 eV on a centre and 1 point on a share nine times in ten, but another choice of orbitals often changes a share by 10 to 60% of itself, and typically moves a centre by 0.1 eV, or by 0.3 for an early metal's d and 0.7 for a metal's p."}, "notes": ["Our DFT code projects the states on free atoms' orbitals, made orthogonal by Löwdin's method, and our own script averages over energy, so counts and shares are approximate.", "A shell's centre is the mean energy of the middle 80% of its filled states, over all its element's atoms, and its marks are the means around their 10% and 90% points. Its count includes its share of the bonds, so a formally empty shell has one too.", "In our tests against measurement (in arXiv:1505.05245 and arXiv:2007.11150), r²SCAN put the d states of Zn and Cd 1.6 to 3.2 eV too high.", "Energies are from the Fermi level, and states are counted down to −12 eV, or −17 for Zn 3d, Ge 4s and Ge 4p. A shell may have gaps between its marks, so its centre is a mean and needn't be a level. Weight in a distant band can pull a mark far out, and the centre too.", "Densities of states are of both spins, and are converged to about 5%, except beside narrow peaks and in dips. Those at the Fermi level are averaged over about 0.1 eV, so beside a steep edge they take in its tail.", "These states are calculated without spin–orbit coupling, which would split Au 5d."], "caution": "Some of these results are doubtful; see the notes after them.", "structure": {"cell": {"a": 11.574, "b": 4.738, "c": 7.495, "beta": 127.41}, "sites": [["Au", "4i", 0.1589, 0, 0.8439], ["Au", "4i", 0.3111, 0, 0.3448], ["Au", "4i", 0.4734, 0, 0.1549], ["Zn", "2a", 0, 0, 0], ["Ge", "4i", 0.137, 0, 0.4626]], "relaxed_in": "r²SCAN", "starting_structure": "a calculated one from the Alexandria database"}, "values": {"filled_shells": {"Au 5d": {"electrons_per_atom": 9.7, "centre_eV": -4.68, "lower_mark_eV": -6.5, "upper_mark_eV": -2.8}, "Zn 3d": {"electrons_per_atom": 10.0, "centre_eV": -7.76, "lower_mark_eV": -8.0, "upper_mark_eV": -6.8}, "Ge 4s": {"electrons_per_atom": 1.8, "centre_eV": -8.35, "lower_mark_eV": -11.1, "upper_mark_eV": -1.7}, "Ge 4p": {"electrons_per_atom": 2.8, "centre_eV": -4.17, "lower_mark_eV": -7.6, "upper_mark_eV": -0.7}}, "states_at_the_fermi_level_per_eV_per_atom": 0.33, "mean_states_per_eV_per_atom_in_ranges_from_the_fermi_level": {"−1.5 to 0 eV": 0.31, "−0.3 to 0 eV": 0.3, "0 to 0.3 eV": 0.32, "0 to 1.5 eV": 0.33}, "shares_at_the_fermi_level_percent": {"Ge 4p": 32, "Au 5d": 19, "Ge 4s": 5, "the rest": 43}, "states_at_the_fermi_level_per_eV_per_atom_of_its_element": {"Au 5d": 0.096, "Zn 3d": 0.007, "Ge 4s": 0.079, "Ge 4p": 0.49}}, "ground_state": {"method": "r²SCAN", "program": "our DFT code", "energy_above_hull_meV_per_atom": 101, "magnetic_order": "none"}, "notes_on_the_results": {"notes": ["Within 1.5 eV of the Fermi level the density of states, per eV and atom and averaged over about 0.1 eV, is highest (0.39) at −1.45 eV. Within 1.5 eV of the Fermi level it is lowest (0.27) at −0.70 eV.", "The rest of the states lies in shells that aren't named, such as most elements' outer s, or in no orbital, as between the atoms. At the Fermi level it is so large that the named shells are a poor description. Most metals' empty p shells aren't projected on, so their neighbours' counts and shares take in part of that weight."]}, "run_times": {"this_property": ["Our DFT code, r²SCAN single point with density of states (9 atoms, 9×9×9 k-mesh, 16×16×16 k-mesh for the density of states): 59 s on 16 vCPUs (AMD EPYC)."]}}